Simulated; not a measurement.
{"property": "adsorption energy", "adsorbate": "SiMe3Cl", "adsorbate_name": "chlorotrimethylsilane", "adsorbate_formula": "C3H9ClSi", "surface": "bare ZrN(100)", "series": ["Adsorption of SiMe3Cl on the bare (100) faces of cubic nitrides and carbides, changing the compound"], "definition": "The energy of the slab with one adsorbate, less those of the relaxed clean slab and the free adsorbate, so that a negative one means binding. It has no zero-point, thermal or spin–orbit term.", "method": "Plane-wave PAW DFT, with a dipole correction and Gaussian smearing of 0.2 eV, extrapolated to none. r²SCAN+rVV10 relaxed the slabs at a cutoff of 570 eV with a shifted 2×2 mesh, and their energies are single points with a Γ-centred 3×3 mesh. rev-vdW-DF2 and vdW-DF2 each relaxed the lowest structure and its references again, with no search of its own (so a looser form may be lower in it) and with the slab scaled to its own lattice, at 510 eV (570 for vdW-DF2). The free adsorbate is in a box, at Γ with 0.01 eV of smearing, relaxed from a conformer that the learned potential OrbMol chose. The DFT code's cutoffs are the middle of a smooth edge, and its single points have its search for lower electronic states. The slab's runs have no spin.", "slab": "The slab was cut from the bulk crystal, with 4 atomic layers. The lowest 2 are held at the bulk's places. Its cell has 52 Zr and 52 N, and one adsorbate on one side, which is 0.73 per nm².", "search": "The learned potential PET-MAD with D3 and another learned potential proposed poses from 240 starts and 48 further moves. DFT took a few steps in 13 trials, and went on to relax 7. The search was for the whole molecule, and didn't look for its reactions, whose products may lie much lower. Starts were put in contact, so a barrier may lie between the gas and a structure here.", "known_errors": "Against 5 measured energies of small molecules on RuO₂, IrO₂ and TiN, r²SCAN+rVV10 failed our check. It missed them by 0.47 eV on average (41% of their mean), mostly binding too strongly. The other methods' errors in the energies were 31% in rev-vdW-DF2, 17% in vdW-DF2 and 36% in RPBE. None of those adsorbates had Cl or Si. Against the RPA on its own structures, on Cu, Ru, Mo and TiN, r²SCAN+rVV10 bound molecules more strongly by 0.42 eV on average (44%, in 38 cases), and atoms and radicals by 0.45 eV (12%, in 17). rev-vdW-DF2 did so by 21% and 13%. In 70 random cases, two searches that were at least as thorough as this one differed by over 0.05 eV in five (by up to 1.2 eV, or about 50%), and in a sixth only one of them found a minimum with the molecule whole. So a lower structure is missed in a few per cent or more. In 25 cases, 1.3 to 2 times the area moved the energy by 0.02 eV on average (1%), and 0.19 at most. On ten metallic faces two more held layers moved CO's and O's energies by 0.06 eV on average (2%), and by 0.13 at most.", "doubts": ["Some of these results are doubtful; see the notes after them."], "adsorption_energy_eV": {"r²SCAN+rVV10": -0.84, "rev-vdW-DF2": -0.7, "vdW-DF2": -0.6}, "agreement": "The 3 functionals agree on the sign. They span 0.24 eV, or 29% of r²SCAN+rVV10's value.", "lower_product_from_another_start": {"about": "So in r²SCAN+rVV10 the whole adsorbate is at best metastable. The barrier to this wasn't calculated and may be high, and other products may lie lower.", "binding": "It is split into C3H9Si (bonded to the surface's Zr) and Cl (bonded to the surface's Zr). Within the adsorbate 1 Si–Cl bond opened.", "energy_from_the_same_zero_eV": {"r²SCAN+rVV10": -2.19, "rev-vdW-DF2": -1.74, "vdW-DF2": -1.95}}, "log10_of_the_desorption_rate_per_s": {"about": "Only an estimate, which takes the binding energy for the barrier. Its prefactor of 1e16 per second is assumed, and could be off by two or three powers of ten. Each 0.1 eV of error in the energy is about another, and r²SCAN+rVV10 mostly binds too strongly, so the true rate is probably higher, and may lie outside the range. A reaction may come first.", "150 °C": {"r²SCAN+rVV10": 6, "range_over_the_functionals": [6, 9]}, "300 °C": {"r²SCAN+rVV10": 9, "range_over_the_functionals": [9, 11]}}, "in_r²SCAN+rVV10": {"geometry": {"about": "A bond here is a distance within 0.4 Å of the sum of two covalent radii, or 0.3 Å with H.", "binding": "Its Cl is bonded to 1 Zr of the surface.", "bonds_to_the_surface": {"adsorbate Cl (which had bonds to 1 Si) to surface Zr (which had 5 N among its neighbours)": {"ang": [2.88], "bond_index_ICOBI": [0.21]}}, "height_of_its_lowest_Cl_over_the_outermost_N_and_Zr_ang": 2.84, "its_most_changed_bonds_free_and_adsorbed_ang": {"Si–Cl": [[2.081, 2.115]]}, "largest_move_in_the_slab_but_for_H_ang": {"Zr": 0.04}, "shortest_distance_to_its_periodic_images_ang": 7.16}, "parts_of_the_energy_eV": {"straining_the_slab": 0.02, "straining_the_adsorbate": 0.09, "joining_the_two_in_those_shapes": -0.95}, "rVV10's_term_within_the_whole_eV": -0.44, "bader_charges_e": {"net_on_the_adsorbate's_atoms": -0.1, "at_its_closest_bonds_before_and_after": {"adsorbate Cl (which had bonds to 1 Si)": [-0.81, -0.82], "surface Zr (which had 5 N among its neighbours)": [1.99, 2.02]}}, "dipole_of_the_free_adsorbate_debye": 2.26, "work_function_clean_and_covered_eV": [2.29, 1.8], "d_band_centre_of_the_clean_site_from_the_fermi_level_eV": {"Zr": 1.4}, "other_relaxed_structures": [{"binding": "Its Cl is bonded to 1 Zr of the surface.", "closest_bonds": ["adsorbate Cl (which had bonds to 1 Si) to surface Zr (which had 5 N among its neighbours), 2.86 Å"], "energy_from_the_same_zero_eV": -0.81}, {"binding": "Its H is near enough to the surface's Zr for a long or partial bond.", "closest_bonds": ["adsorbate H (which had bonds to 1 C) to surface Zr (which had 5 N among its neighbours), 2.50 Å"], "energy_from_the_same_zero_eV": -0.66}], "structure": {"about": "In Å, from the slab's nearest atom, with z along the outward normal.", "cell_ang": [[11.67, 0.0, 0.0], [0.0, 11.67, 0.0], [0.0, 0.0, 28.0]], "adsorbate": ["Si 0.99 -1.57 3.83", "C 1.40 -1.19 5.61", "H 0.48 -1.06 6.18", "H 1.97 -2.00 6.07", "H 1.98 -0.27 5.69", "C 0.07 -3.17 3.65", "H -0.89 -3.11 4.17", "H -0.13 -3.37 2.59", "H 0.63 -4.01 4.06", "C 0.13 -0.13 3.01", "H -0.71 -0.48 2.40", "H -0.28 0.56 3.74", "H 0.85 0.43 2.40", "Cl 2.88 -1.82 2.91"], "nearest_atoms_of_the_slab": ["Zr 0.00 0.00 0.00", "N 2.25 0.45 0.12", "N -2.25 -0.45 0.14", "N 0.45 -2.25 0.13", "Zr 2.69 -1.80 0.03", "Zr 0.90 -4.50 -0.01", "N -1.35 -4.94 0.13", "Zr -1.80 -2.70 -0.01", "N -0.45 2.25 0.13", "Zr 1.80 2.70 -0.01", "N 4.95 -1.35 0.12", "N 3.15 -4.05 0.12", "Zr -2.69 1.79 -0.01"]}}, "as_the_other_functionals_relaxed_it": {"rev-vdW-DF2": {"lattice_longer_by_percent": 0.0, "bond_from_its_Cl_to_Zr_ang": 2.89}, "vdW-DF2": {"lattice_longer_by_percent": 2.4, "bond_from_its_Cl_to_Zr_ang": 3.0}}, "orbital_levels_from_the_vacuum_eV": {"about": "An empty level within 1.2 eV of the vacuum is left out.", "r²SCAN+rVV10": {"free_adsorbate": {"highest_filled": -7.3}}}, "notes_on_the_results": {"doubts": ["In r²SCAN+rVV10, the DFT code gave the warning density_in_vacuum for the slab with the adsorbate.", "In rev-vdW-DF2, the DFT code gave the warning density_in_vacuum for the slab with the adsorbate."]}, "runs_below": "They are those on the slab with its adsorbate, and any that ran out of memory. The references' had like inputs, and are left out with their warnings. The first steps were stopped after six on purpose, which the DFT code can call a failure.", "run_times": ["relaxations with a learned potential, and not DFT (118 atoms): 28 s on one shared H100.", "search for poses with the learned potential PET-MAD-S 1.6.0 and D3 (118 atoms): 1,164 s on 16 vCPUs (AMD EPYC).", "r²SCAN+rVV10 first steps from several poses in the DFT code, 4 runs (118 atoms): 1,069 to 2,084 s each on 8 vCPUs (AMD EPYC, Intel Xeon).", "r²SCAN+rVV10 relaxation, 6 runs (118 atoms): 159 to 1,069 s each on 8 vCPUs (AMD EPYC, Intel Xeon).", "r²SCAN+rVV10 single point, 4 runs (118 atoms): 304 to 947 s each on 16 vCPUs (AMD EPYC, Intel Xeon).", "rev-vdW-DF2 relaxation, 2 runs (118 atoms): 351 to 619 s each on 8 vCPUs (Intel Xeon).", "rev-vdW-DF2 single point, 2 runs (118 atoms): 98 to 101 s each on 16 vCPUs (AMD EPYC, Intel Xeon).", "vdW-DF2 relaxation, 2 runs (118 atoms): 1,396 to 1,485 s each on 8 vCPUs (Intel Xeon).", "vdW-DF2 single point, 2 runs (118 atoms): 97 to 366 s each on 16 vCPUs (AMD EPYC, Intel Xeon)."]}